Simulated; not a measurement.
{"formula": "RaBiO2Br", "space_group": "Cmcm", "property": "electric field gradients and quadrupole couplings", "method": {"name": "r²SCAN+rVV10", "program": "dft", "known_error": "In our tests on 74 crystals, 83 quadrupole couplings of various elements lay typically 10% from the measured ones, and within 25% four times in five, though small ones can be far off."}, "notes": ["The gradients are for atoms at rest. Vzz is the tensor's principal value of largest size. A coupling is the size of eQVzz/h, for the isotope's tabulated quadrupole moment Q (Stone, IAEA, INDC(NDS)-0833, 2021, and for Bi arXiv:2503.19488). The gradients are calculated with harder PAW data than usual, which can change the gradients at elements other than Bi by about a tenth.", "Spin–orbit coupling is left out, which can move the gradients at and beside Bi. In our tests it moved some heavy elements' by next to nothing, and Bi's in Bi₂Se₃ by over half.", "The remaining notes are on the crystal's structure and ground state.", "Nearly all the compounds of Ra from which the hull is built are copies of like elements' compounds, so a missing competing phase is likelier than usual.", "Without spin–orbit coupling, a wide gap in r²SCAN+rVV10 of an oxide of Bi is typically within about 10% of the measured edge of absorption.", "With spin–orbit coupling a gap in r²SCAN+rVV10 is usually too narrow, so it needn't be nearer the real one than the gap without."], "caution": "Some of these results are doubtful; see the notes after them.", "structure": {"cell": {"a": 6.08, "b": 13.595, "c": 5.802}, "sites": [["Ra", "4c", 0, 0.116, 0.25], ["Bi", "4c", 0, 0.4286, 0.25], ["O", "8e", 0.2796, 0, 0], ["Br", "4c", 0, 0.7505, 0.25]], "relaxed_in": "r²SCAN+rVV10", "starting_structure": "a calculated one, made by putting other elements into a structure from the Materials Project or the Crystallography Open Database, with its cell estimated from like compounds, by learned potentials and a fit to DFT's volumes"}, "values": {"sites": {"Ra": {"Vzz_1e21_V_per_m2": -8.67, "asymmetry": 1.0}, "Bi": {"Vzz_1e21_V_per_m2": -38.2, "asymmetry": 0.44, "Vzz_axis": "along b", "isotope": "209Bi", "quadrupole_coupling_size_MHz": 390, "highest_NQR_line_MHz": 63.9}, "O": {"Vzz_1e21_V_per_m2": 6.17, "asymmetry": 0.76, "isotope": "17O", "quadrupole_coupling_size_MHz": 3.82, "highest_NQR_line_MHz": 1.05}, "Br": {"Vzz_1e21_V_per_m2": -0.82, "asymmetry": 0.21, "isotope": "79Br", "quadrupole_coupling_size_MHz": 6.14, "highest_NQR_line_MHz": 3.09}}}, "ground_state": {"method": "r²SCAN+rVV10", "program": "dft", "energy_above_hull_meV_per_atom": 0, "magnetic_order": "none"}, "notes_on_the_results": {"notes": ["By Löwdin's projections, Bi's p orbital along the axis of Vzz holds 0.76 electrons, and the two across it 0.53 each on average. These counts move charge from anions to cations, so they compare only between sites with like neighbours, and to about 0.03 electron. In our tests such counts followed large changes of a gradient, but not always those of about 10%.", "Where the asymmetry is near 1, Vzz's sign and axis say little."]}, "run_times": {"this_property": ["r²SCAN+rVV10 single point with electric field gradients (10 atoms, 160 k-points, 800 eV cutoff): 54 s on 4 vCPUs (Intel Xeon).", "r²SCAN+rVV10 single point (10 atoms, 160 k-points): 19 s on 4 vCPUs (AMD EPYC).", "Together these used 4.9 vCPU-minutes."]}}